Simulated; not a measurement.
{"formula": "B6O", "space_group": "R-3m", "property": "the elastic constants, and the bulk, shear and Young's moduli", "method": {"name": "small strains, starting from the crystal as relaxed in revPBE", "program": "our DFT code", "run_in": "revPBE", "as_run": ["Our DFT code strained the relaxed crystal, in revPBE."], "in_general": "The cell is strained slightly along each independent direction, its atoms are relaxed, and the elastic constants are read from the stresses, in the ground state's own method and magnetic order. The moduli are Hill's means for a dense polycrystal at 0 K. They say how a perfect crystal gives at first, and nothing of when it yields or breaks. Our DFT code, VASP or ABINIT gives the forces and stresses, and our own scripts fit the constants to them. Outside our DFT code they also relax the atoms, and they correct VASP's stress for its cutoff."}, "notes": ["Our DFT code strained the relaxed crystal, in revPBE."], "structure": {"cell": {"a": 5.416, "c": 12.387}, "sites": [["B", "18h", 0.1103, 0.8897, 0.3874], ["B", "18h", 0.1584, 0.8416, 0.1406], ["O", "6c", 0, 0, 0.1222]], "relaxed_in": "revPBE", "starting_structure": "a measured one from the Crystallography Open Database"}, "values": {"bulk_modulus_in_GPa": 221, "shear_modulus_in_GPa": 204, "Young's_modulus_in_GPa": 468}, "notes_on_the_results": {"notes": ["Elastic constants in GPa (atoms relaxed under strains of about 1%, x along a and y in the plane of a and b): C₁₁ = 570, C₁₂ = 118, C₁₃ = 46.6, C₃₃ = 449, C₄₄ = 176, C₁₄ = 21.8.", "A polycrystal, by Hill's mean: bulk modulus 221 GPa, shear modulus 204 GPa, Young's modulus 468 GPa, Poisson's ratio 0.15."]}, "run_times": {"this_calculation": ["Our DFT code, revPBE relaxation in a fixed cell for the elastic constants, 4 runs (14 atoms, 243 k-points, 4 steps): 4 to 5 s each on 16 vCPUs (AMD EPYC), summing to 17 s."]}}